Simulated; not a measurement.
{"formula": "SrNiSi3", "space_group": "I4mm", "property": "relaxed structure and formation energy", "method": {"name": "r²SCAN", "program": "dft", "known_error": "On alloys and other crystals with few anions or none in our tests, it missed measured formation enthalpies by 0.05 eV per atom and volumes by 1.5% on average. Its competing phases and elements may have used one too. Put on one zero, their energies agreed within 0.13 meV per atom in nine of ten, but about one magnetic run in fifty ended in another state."}, "notes": ["A learned potential took the relaxation's first steps, and DFT finished it. No distortion of lower symmetry was looked for, except any that an order of spins or orbitals brings, so the crystal may be unstable against one.", "The hull is built from a list of measured and predicted phases of these elements, in the same method. Most of those were relaxed by a learned potential and then loosely by DFT, which in a few left the potential's cell as it was.", "In our tests the cohesive energies of 22 transition metals missed by 0.4 eV per atom on average, and a compound carries its elements' errors in proportion.", "The states at the Fermi level are averaged over about 0.1 eV.", "A label such as Si1 counts that element's sites, in the structure's order.", "Our list of phases has no other structure of this formula, so none was compared."], "values": {"formation_energy_eV_per_atom": -0.448, "energy_above_hull_meV_per_atom": 15, "cohesive_energy_eV_per_atom": 4.54, "band_gap_eV": 0.0, "states_at_fermi_level_per_eV_per_atom": 0.31, "unenhanced_sommerfeld_coefficient_mJ_per_K2_per_mol_of_atoms": 0.72, "density_g_per_cm3": 4.5, "volume_Å3_per_atom": 17.02, "magnetic_order": "none", "dimensions_of_bonding": 3, "is_polar": true, "nearest_neighbours_Å": {"Ni–Si": 2.33, "Sr–Si": 3.1}, "neighbours": {"Sr": "12 Si (4 at 3.10, 4 at 3.21 and 4 at 3.22 Å) and 4 Ni at 3.28 Å", "Ni": "5 Si (4 at 2.33 and 1 at 2.37 Å) and 4 Sr at 3.28 Å", "Si1": "1 Ni at 2.37 Å, 4 Si at 2.56 Å and 4 Sr at 3.10 Å", "Si2": "2 Ni at 2.33 Å (128° apart), 2 Si at 2.56 Å and 4 Sr (2 at 3.21 and 2 at 3.22 Å) [4 more Si at 2.95 Å]"}, "lowest_mixture_of_other_formulas": [{"formula": "SrNiSi2", "space_group": "R-3m", "share_of_atoms": 0.4, "formation_energy_eV_per_atom": -0.574, "structure_is_from": "Alexandria"}, {"formula": "NiSi2", "space_group": "Fm-3m", "share_of_atoms": 0.3, "formation_energy_eV_per_atom": -0.351, "structure_is_from": "the Materials Project"}, {"formula": "SrSi2", "space_group": "P4_132", "share_of_atoms": 0.3, "formation_energy_eV_per_atom": -0.424, "structure_is_from": "the Materials Project"}], "energy_above_that_mixture_meV_per_atom": 15}, "structure": {"cell": {"a": 4.175, "c": 9.765}, "sites": [["Sr", "2a", 0, 0, 0], ["Ni", "2a", 0, 0, 0.3543], ["Si", "2a", 0, 0, 0.5969], ["Si", "4b", 0, 0.5, 0.2492]], "relaxed_in": "r²SCAN", "before_relaxation": {"source": "a calculated one from the Materials Project", "space_group": "I4mm", "cell": {"a": 4.172, "c": 9.782}, "sites": [["Sr", "2a", 0, 0, 0], ["Ni", "2a", 0, 0, 0.3541], ["Si", "2a", 0, 0, 0.5968], ["Si", "4b", 0, 0.5, 0.2489]]}}, "measured": ["The measured Debye temperature is 458 K, from the low-temperature heat capacity, on a polycrystal (Kneidinger, thesis, 2014)."], "notes_on_the_results": {"notes": ["The formation energy is relative to fcc Sr (ferromagnetic in r²SCAN, unlike the real metal; the moments lower it by about 8 meV per atom), ferromagnetic fcc Ni and diamond Si.", "The relaxed crystal is itself among the listed phases, one from the Materials Project, and the Materials Project or the COD lists a sample in its space group.", "No lower state came from starting with parallel or opposed spins."]}, "run_times": {"relaxation_and_ground_state": ["r²SCAN single point, 12 runs: from 5 s (5 atoms, 400 k-points, light settings) to 32 s (10 atoms, 256 k-points, spin-polarised, light settings) on 4 vCPUs, summing to 2.1 min.", "r²SCAN relaxation (5 atoms, 512 k-points, 6 steps): 15 s on 4 vCPUs (Intel Xeon).", "r²SCAN single point with band energies (5 atoms, 512 k-points, bands at 284 k-points): 17 s on 4 vCPUs (Intel Xeon 6975P-C).", "Together these used 10 vCPU-minutes."]}}